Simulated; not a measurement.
{"formula": "Zr4Co3Al16", "space_group": "P4/mmm", "property": "optical response and colour of a metal", "method": {"name": "r²SCAN", "program": "dft", "known_error": "In our tests on 21 metals, its reflectance near 633 nm missed the measured one by 4 percentage points in the median, but by 19 to 28 in copper, TiN and AuAl₂, and in an earlier test by 38 in VN."}, "notes": ["The spectrum is that of independent particles, without local fields or spin–orbit coupling. The free electrons' damping isn't calculated, but taken as 0.1 eV. The transitions between bands are smeared by 0.1 eV, and their lifetimes, which would smooth peaks and dips, are left out.", "A reflectance is a flat surface's at normal incidence, and the colour is that of its mirror reflection in daylight. They and ε are means over polarisations. The film is free-standing and has that mean ε, and the sunlight is AM1.5G. The sphere is far smaller than the wavelength, and a value for a range is a mean over photon energy.", "The lowest plasmon is taken as the first energy at which ε₁ rises through zero with an ε₂ under 2, or under 5 if that zero is sharp. The strongest peak of energy loss can lie far higher. Over 8 eV ε₁ often grazes zero, so the plasmon can be many eV wide, and another zero could have counted. Its energy hasn't been tested against measurement.", "The remaining notes are on the crystal's structure and ground state.", "r²SCAN puts the magnetic metals Cr, Fe and Co too low in energy beside many of their compounds, so one that has been made can seem unstable, most of all where that element is among its competing phases."], "values": {"unscreened_plasma_energy_of_free_electrons_eV": 3.22, "least_unscreened_plasma_energy_over_polarisations_eV": 2.41, "polarisation_of_plasmon_and_onset": "across c", "lowest_plasmon_eV": 16.54, "interband_onset_eV": null, "reflectance_percent": {"450 nm": 48, "550 nm": 50, "633 nm": 54, "650 nm": 54}, "permittivity_at_633_nm": {"ε1": 1.0, "ε2": 21}, "interband_ε2": {"0.5 eV": 46, "0.75 eV": 40, "1 eV": 38, "1.25 eV": 32, "1.5 eV": 27, "2 eV": 20, "3 eV": 16, "5 eV": 14}, "colour_CIELAB": {"L*": 76, "a*": 2, "b*": 2, "C*": 3}, "sunlight_absorbed_by_an_opaque_piece_percent": 44, "daylight_through_a_10_nm_film_percent": 24, "width_of_hyperbolic_range_eV": 0.0, "absorption_of_a_small_sphere_in_water_um2_per_um3": {"400 to 700 nm": 14, "700 to 1350 nm": 4.6}, "mean_interband_ε2_from_800_to_2500_nm": 36}, "structure": {"cell": {"a": 5.848, "c": 10.807}, "sites": [["Zr", "4i", 0, 0.5, 0.1915], ["Co", "1a", 0, 0, 0], ["Co", "2e", 0, 0.5, 0.5], ["Al", "2g", 0, 0, 0.2132], ["Al", "2h", 0.5, 0.5, 0.1949], ["Al", "4j", 0.2754, 0.2754, 0], ["Al", "8r", 0.2528, 0.2528, 0.3811]], "relaxed_in": "r²SCAN", "starting_structure": "a calculated one from the Alexandria database"}, "ground_state": {"method": "r²SCAN", "program": "dft", "energy_above_hull_meV_per_atom": 49, "magnetic_order": "none"}, "notes_on_the_results": {"notes": ["The free electrons' plasma energy is 3.22 eV (3.6 across c and 2.4 along c). The plasmon is given for light polarised across c, where the crystal conducts best. That polarisation's ε₁ first rises through zero at 0.69 eV, but with an ε₂ of 47 that is too damped to count as a plasmon. The lowest zero that is sharp, or has little loss, is the plasmon at 16.54 eV.", "For light polarised across c, the ε₂ of the transitions between bands is already over 1 at 0.3 eV, the lowest energy that is looked at, so no onset is given. A clear window, in which it stays under 1 just above the plasmon, is looked for only where the plasmon lies under 5 eV.", "At 633 nm, depending on the polarisation, it reflects 53% across c and 55% along c, a contrast of 3 points by the unrounded values.", "The absorption of a small sphere of it in water has no strong, clear peak between 0.5 and 5 eV, but rises to 38 μm² per μm³ by 5 eV. The sphere's plasmon needs ε₁ near −3.5 and a small ε₂.", "From 4.09 eV to 4.64 eV, ε₁ is negative for one polarisation and positive for another, and that is the widest of several such stretches. But to count as hyperbolic it has to be larger in size than ε₂ in both, and no such range is 0.05 eV wide. Within that stretch it comes nearest at 4.16 eV, where ε is −0.63 + 13i across c and 0.63 + 11i along c."]}, "run_times": {"this_property": ["r²SCAN single point with independent-particle optics (23 atoms, 192 k-points, 48-point k-mesh for the optics, 221 bands, k·p interpolation between the k-points): 48 s on 16 vCPUs (AMD EPYC)."]}}